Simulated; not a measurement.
{"film": "amorphous HfO₂", "guest": "Rh", "charge": "0", "method": "Plane-wave PAW DFT in our DFT code, at Γ, in fixed periodic cells with one added atom of the guest. Many starts were proposed by a learned potential, and r²SCAN found every structure here, with a cutoff of 330 eV, coarse grids and a held total spin. Energies are single points at those structures, with a free spin and the program's search for lower electronic states, in r²SCAN, r²SCAN+rVV10 and PBEsol at 570 eV, and in HSE06 and DD-PBE0 at 510 eV. (The cutoffs are smooth, and the program's warnings quote their upper ends, 10% higher.) Another method may prefer another site, spin or path than r²SCAN's. DD-PBE0 is PBE0 with 1/ε∞ of exact exchange, here 0.23. A full shell with a wide gap was tested for a magnetic state only in r²SCAN. There is no spin–orbit coupling, and no thermal or zero-point term. A cell's highest filled and lowest empty Kohn–Sham levels are given where they lie at the guest, shifted for its images, which can put them outside the gap.", "cells": "The film is modelled by 6 periodic cells, with no surface, which were chosen from 12 for a low energy and a wide gap. First the learned potential PET-MAD-S 1.6 quenched them from the melt at a median rate of about 70 K/ps, with springs to keep hot anions from pairing. r²SCAN, in an earlier build of our DFT code, then aged each by keeping whichever of over 100 local disturbances lowered it, and r²SCAN+rVV10 relaxed it to zero stress. This record uses 4 of them.", "check_against_measurements": "This film and charge haven't been checked. In the method's main check, which it missed, singly charged ions' barriers in SiO₂ and As₂Se₃ were about a quarter too low. Six looser comparisons were from 56% too low to 31% too high, and four disputed or doubtful measurements were missed by factors of 2 to 9.", "known_errors": "Cells' barriers scatter by a median 21% of their mean. A missed chain leaves a barrier too high, and a missed site too low. Searched twice as hard from another seed, 11 barriers under 2.8 eV moved by a mean of 7% (37% at worst). Higher ones are usually too high: 11 moved by a mean of 12% (39% at worst), mostly downwards. The RPA, at r²SCAN's structures, differed from 113 full shells' barriers by a mean of 4%, and VASP's r²SCAN from 14 barriers by 1%. In cells four times as large, 9 barriers at charge +1 moved by a mean of 1.4%, and 3 other saddles weren't found again. Real films have rarer and deeper traps, and other defects, than a few small cells do.", "film_alone": {"atoms_in_a_cell": {"Hf": 36, "O": 72}, "density_g_per_cm3": 9.71, "r²SCAN_permittivity_at_Γ_as_a_median_of_three_cells": {"static": 19.0, "optical": 4.43}, "gap_at_Γ_eV": {"r²SCAN": 4.46, "r²SCAN+rVV10": 4.43, "PBEsol": 3.91, "HSE06": 5.57, "DD-PBE0": 6.14}}, "definitions": "A cell's barrier is the highest top on the lowest chain of hops found that takes the guest from its lowest site to a site at least 10 Å away, and counts from the lowest site. The search, in r²SCAN, pulled the guest from the low sites in many directions, ran elastic bands between some of them, converged the saddles that mattered, and relaxed to both sides of each. The other methods were run only at the first site and r²SCAN's one or two highest tops, so they can miss their own highest. It's that atom's own barrier, with no field and no other defect. The charge is the whole cell's, and the barrier has no correction for its images. The film's strain energy is that of its atoms as they stand, with the guest taken away, over the untouched film. Its lasting change compares the last site with the first, each emptied and relaxed. Two of the film's atoms count as bonded up to 0.33 Å over their covalent radii's sum, unless both are Si, Ge, B or P and they share two or more N, O or C neighbours. A bond is listed as broken or made only if their distance also changes by over 0.5 Å, and a metal's contacts with metals, Si or Ge aren't listed.", "this_charge's_mean_energy_over_the_stablest_at_mid-gap_eV": {"r²SCAN": 0.6, "HSE06": 0.87}, "mean_barrier_eV": {"r²SCAN": 2.42, "r²SCAN+rVV10": 2.43, "PBEsol": 2.2, "HSE06": 2.41, "DD-PBE0": 2.42}, "methods_spread_percent_of_r²SCAN's": 10, "methods_agree_on_the_cells'_order": true, "rates": {"about": "log₁₀ of the rate a second of such a move, from each method's mean barrier, with an assumed prefactor of 10¹³ a second, no field, and the film and the charge unchanged. An error of 0.2 eV is 1.5 powers of ten at 400 °C.", "100 °C": {"r²SCAN": -19.7, "r²SCAN+rVV10": -19.8, "PBEsol": -16.7, "HSE06": -19.5, "DD-PBE0": -19.7, "r²SCAN's_slowest_and_fastest_cells": [-24.3, -14.7]}, "400 °C": {"r²SCAN": -5.1, "r²SCAN+rVV10": -5.2, "PBEsol": -3.5, "HSE06": -5.0, "DD-PBE0": -5.1, "r²SCAN's_slowest_and_fastest_cells": [-7.7, -2.4]}}, "by_cell": {"cell 1": {"search": "4 paths that a learned potential proposed, 229 pulls and 13 bands met 81 sites and 19 converged saddles, in 6,752 force calls, of which the last 3,651 gained little or nothing.", "barrier_eV": {"r²SCAN": 2.7, "r²SCAN+rVV10": 2.73, "PBEsol": 2.27, "HSE06": 2.64, "DD-PBE0": 2.67}, "r²SCAN": {"lowest_site": {"film's_bonds_changed": "none", "neighbours_Å": "O 2.25, O 2.26, O 2.34, O 2.37, Hf 2.48, O 2.61", "guest's_Bader_charge_e": 0.22, "cell's_moment_μB": 1.0, "guest's_Hirshfeld_moment_μB": 0.87, "highest_filled_level": {"over_the_film's_valence_edge_eV": 2.32, "share_on_the_guest": 0.65}, "lowest_empty_level": {"over_the_film's_valence_edge_eV": 4.37, "share_on_the_guest": 0.58}, "film's_strain_energy_eV": 0.51, "atoms_within_3.6_Å_of_the_guest_xyz": "O 1.04 -1.74 -0.98; O -1.36 0.99 1.51; O 1.72 1.51 0.45; O -1.14 -2.07 -0.24; Hf 1.04 -1.91 1.19; O -2.29 0.53 -1.14; O -0.34 2.66 -0.58; Hf 0.22 2.27 1.65; O 0.48 -0.42 2.77; Hf -1.10 1.67 -2.26; O 2.96 -1.19 0.41; O 0.90 1.73 -2.79; Hf -3.34 0.18 0.64; O -2.48 -1.42 1.96; Hf 1.67 2.90 -1.27; Hf -1.52 -0.23 3.25"}, "highest_top": {"distance_from_the_lowest_site_Å": 2.8, "film's_bonds_changed_since_then": {"broken": {"Hf–O": 2}}, "neighbours_Å": "O 2.01, O 2.06, O 2.14, Hf 2.56, Hf 2.59, Hf 2.60, O 2.67", "guest's_Bader_charge_e": 0.13, "cell's_moment_μB": 1.0, "guest's_Hirshfeld_moment_μB": 0.73, "highest_filled_level": {"over_the_film's_valence_edge_eV": 1.59, "share_on_the_guest": 0.7}, "lowest_empty_level": {"over_the_film's_valence_edge_eV": 2.77, "share_on_the_guest": 0.6}, "film's_strain_energy_eV": 1.92, "atoms_within_3.6_Å_of_the_guest_xyz": "O -0.16 0.99 -1.74; O 1.63 -0.49 1.15; O -1.48 -1.29 0.85; Hf -1.80 1.75 -0.49; Hf 0.10 -1.26 2.27; Hf 1.91 0.18 -1.76; O 1.08 -1.82 -1.63; Hf -0.94 -2.54 -0.83; O 0.58 -2.93 0.63; O -0.24 3.11 0.10; O -1.87 1.92 1.71; O -3.18 0.30 -0.47; O 0.70 0.59 3.22; O 2.76 2.14 -0.48; O 3.32 -1.08 -0.77"}, "hops": [{"top_eV": 2.47, "neighbours_at_the_top_Å": "O 2.07, O 2.11, O 2.32, Hf 2.36, Hf 2.42, O 2.57", "next_site_eV": 2.11, "neighbours_there_Å": "O 2.00, O 2.01, O 2.22, Hf 2.44, Hf 2.51, Hf 2.59, O 2.62", "guest_moves_Å": 2.2, "film's_largest_move_Å": 0.5}, {"top_eV": 2.7, "neighbours_at_the_top_Å": "O 2.01, O 2.06, O 2.14, Hf 2.56, Hf 2.59, Hf 2.60, O 2.67", "next_site_eV": 1.0, "neighbours_there_Å": "O 2.02, O 2.12, O 2.31, O 2.60, Hf 2.61, Hf 2.67", "guest_moves_Å": 2.0, "film's_largest_move_Å": 0.5}, {"top_eV": 1.31, "neighbours_at_the_top_Å": "O 2.05, O 2.23, O 2.33, O 2.46, O 2.49, Hf 2.58, Hf 2.63", "next_site_eV": 0.89, "neighbours_there_Å": "O 2.15, O 2.15, O 2.18, O 2.25, Hf 2.57, O 2.59, Hf 2.62, Hf 2.69", "guest_moves_Å": 1.1, "film's_largest_move_Å": 0.5}, {"top_eV": 1.59, "neighbours_at_the_top_Å": "O 2.04, O 2.07, O 2.38, Hf 2.53, Hf 2.58, O 2.58", "next_site_eV": 1.04, "neighbours_there_Å": "O 2.02, O 2.02, O 2.17, Hf 2.59, Hf 2.60", "guest_moves_Å": 1.4, "film's_largest_move_Å": 0.3}, {"top_eV": 1.49, "neighbours_at_the_top_Å": "O 2.02, O 2.09, O 2.27, O 2.27, Hf 2.49", "next_site_eV": 0.54, "neighbours_there_Å": "O 2.03, O 2.04, O 2.16", "guest_moves_Å": 2.5, "film's_largest_move_Å": 0.4, "lesser_sites_passed": 1}, {"top_eV": 2.05, "neighbours_at_the_top_Å": "O 2.20, O 2.24, O 2.29, O 2.37, Hf 2.56, Hf 2.58, Hf 2.58", "next_site_eV": 1.02, "neighbours_there_Å": "O 2.02, O 2.15, O 2.27, O 2.39, Hf 2.48, O 2.55, Hf 2.62", "guest_moves_Å": 3.6, "film's_largest_move_Å": 0.3, "lesser_sites_passed": 1}], "film's_bonds_changed_at_the_end": "none", "lasting_change_in_the_film_eV": 0.0}}, "cell 2": {"search": "232 pulls and 15 bands met 90 sites and 16 converged saddles, in 6,486 force calls, of which the last 4,079 gained little or nothing.", "barrier_eV": {"r²SCAN": 2.18, "r²SCAN+rVV10": 2.17, "PBEsol": 2.12, "HSE06": 2.2, "DD-PBE0": 2.19}, "r²SCAN": {"lowest_site": {"film's_bonds_changed": {"broken": {"Hf–O": 12}, "made": {"Hf–O": 14}}, "neighbours_Å": "O 2.12, O 2.16, O 2.22, O 2.28, Hf 2.72, Hf 2.73, Hf 2.83", "guest's_Bader_charge_e": 0.17, "cell's_moment_μB": 1.0, "guest's_Hirshfeld_moment_μB": 0.82, "highest_filled_level": {"over_the_film's_valence_edge_eV": 2.4, "share_on_the_guest": 0.59}, "lowest_empty_level": {"over_the_film's_valence_edge_eV": 4.14, "share_on_the_guest": 0.46}, "film's_strain_energy_eV": 0.78, "atoms_within_3.6_Å_of_the_guest_xyz": "O 1.84 1.04 -0.20; O -1.76 -1.07 0.63; O -0.50 -0.68 -2.06; O 0.20 0.71 2.15; Hf -0.34 -1.48 2.25; Hf 1.53 0.31 -2.25; O -1.84 2.00 0.36; Hf 1.70 -2.26 0.06; O 1.87 -1.18 1.89; O 0.01 2.59 -1.54; Hf -3.06 0.38 -0.02; Hf 2.29 0.90 2.02; Hf -1.68 -2.35 -1.40; O 2.68 -1.24 -1.51; O -0.05 -3.30 -0.57"}, "highest_top": {"distance_from_the_lowest_site_Å": 2.2, "film's_bonds_changed_since_then": {"broken": {"Hf–O": 2}, "made": {"Hf–O": 2}}, "neighbours_Å": "O 2.04, O 2.14, O 2.27, O 2.39, O 2.54, Hf 2.58", "guest's_Bader_charge_e": 0.25, "cell's_moment_μB": 1.0, "guest's_Hirshfeld_moment_μB": 0.8, "highest_filled_level": {"over_the_film's_valence_edge_eV": 2.96, "share_on_the_guest": 0.74}, "film's_strain_energy_eV": 0.23, "atoms_within_3.6_Å_of_the_guest_xyz": "O -2.02 -0.15 -0.27; O 0.24 -1.21 1.75; O 0.03 0.41 -2.23; O 2.04 -0.88 -0.87; O 2.14 0.94 1.01; Hf 1.91 1.19 -1.28; Hf 2.29 -1.07 1.28; Hf -1.86 1.14 -2.25; O 1.15 3.03 -0.33; Hf -2.89 1.06 1.12; O -1.88 0.46 2.68; O -1.63 -3.05 -0.16; Hf 1.49 -1.66 -2.81"}, "hops": [{"top_eV": 2.18, "neighbours_at_the_top_Å": "O 2.04, O 2.14, O 2.27, O 2.39, O 2.54, Hf 2.58", "next_site_eV": 0.69, "neighbours_there_Å": "O 2.16, O 2.19, O 2.25, O 2.32, Hf 2.59, Hf 2.72", "guest_moves_Å": 3.7, "film's_largest_move_Å": 0.7, "lesser_sites_passed": 3}, {"top_eV": 1.78, "neighbours_at_the_top_Å": "O 2.13, O 2.18, O 2.19, O 2.46, Hf 2.54, Hf 2.60, O 2.63", "next_site_eV": 0.85, "neighbours_there_Å": "O 2.20, O 2.27, O 2.31, O 2.44, Hf 2.61, O 2.62", "guest_moves_Å": 2.5, "film's_largest_move_Å": 0.3, "lesser_sites_passed": 2}, {"top_eV": 1.09, "top_is": "the highest point of a pull or a band, as no saddle converged", "neighbours_at_the_top_Å": "O 2.19, O 2.19, O 2.29, Hf 2.58, O 2.65, Hf 2.90", "next_site_eV": 0.82, "neighbours_there_Å": "O 2.17, O 2.17, O 2.21, Hf 2.67, Hf 3.15, Hf 3.15", "guest_moves_Å": 0.6, "film's_largest_move_Å": 0.2}, {"top_eV": 1.59, "neighbours_at_the_top_Å": "O 2.15, O 2.19, O 2.26, O 2.29, Hf 2.63, Hf 2.73", "next_site_eV": 1.2, "neighbours_there_Å": "O 2.08, O 2.10, O 2.32, O 2.40, O 2.68, Hf 2.74", "guest_moves_Å": 2.8, "film's_largest_move_Å": 0.6}, {"top_eV": 1.74, "neighbours_at_the_top_Å": "O 2.00, O 2.14, O 2.15, Hf 2.64", "next_site_eV": 1.45, "neighbours_there_Å": "O 1.96, O 2.05, O 2.31, O 2.44, O 2.58, Hf 2.71", "guest_moves_Å": 1.5, "film's_largest_move_Å": 0.7, "lesser_sites_passed": 1}, {"top_eV": 2.15, "neighbours_at_the_top_Å": "O 2.06, O 2.13, O 2.24, O 2.27, O 2.67", "next_site_eV": 1.58, "neighbours_there_Å": "O 2.09, O 2.18, O 2.28, O 2.44, Hf 2.52, O 2.60, Hf 2.70", "guest_moves_Å": 1.9, "film's_largest_move_Å": 1.0}], "film's_bonds_changed_at_the_end": {"broken": {"Hf–O": 7}, "made": {"Hf–O": 3}}, "lasting_change_in_the_film_eV": -0.05}}, "cell 3": {"search": "5 paths that a learned potential proposed, 199 pulls and 16 bands met 91 sites and 24 converged saddles, in 7,385 force calls, of which the last 3,764 gained little or nothing.", "barrier_eV": {"r²SCAN": 2.76, "r²SCAN+rVV10": 2.76, "PBEsol": 2.57, "HSE06": 2.78, "DD-PBE0": 2.78}, "r²SCAN": {"lowest_site": {"film's_bonds_changed": "none", "neighbours_Å": "O 2.12, O 2.26, O 2.27, Hf 2.66", "guest's_Bader_charge_e": 0.15, "cell's_moment_μB": 1.0, "guest's_Hirshfeld_moment_μB": 0.86, "highest_filled_level": {"over_the_film's_valence_edge_eV": 1.94, "share_on_the_guest": 0.62}, "lowest_empty_level": {"over_the_film's_valence_edge_eV": 3.86, "share_on_the_guest": 0.67}, "film's_strain_energy_eV": 0.63, "atoms_within_3.6_Å_of_the_guest_xyz": "O 1.09 0.77 -1.65; O -1.07 -0.86 1.79; O -1.73 -0.63 -1.32; Hf -2.02 1.43 -0.99; O 1.39 -2.03 1.19; Hf -2.49 -1.54 0.49; Hf 1.44 2.57 -0.92; Hf -0.61 -2.03 -2.28; O -1.25 -2.93 -0.40; O -3.20 0.45 0.36; O -0.57 2.90 -1.40; O -0.78 1.54 2.89; O 1.09 3.07 1.09; O 3.09 1.82 0.16"}, "highest_top": {"distance_from_the_lowest_site_Å": 7.6, "film's_bonds_changed_since_then": {"broken": {"Hf–O": 1}, "made": {"Hf–O": 2}}, "neighbours_Å": "O 2.21, O 2.33, O 2.46, Hf 2.54, Hf 2.54, O 2.61, O 2.63, Hf 2.72", "guest's_Bader_charge_e": 0.17, "cell's_moment_μB": 1.0, "guest's_Hirshfeld_moment_μB": 0.88, "highest_filled_level": {"over_the_film's_valence_edge_eV": 2.2, "share_on_the_guest": 0.67}, "lowest_empty_level": {"over_the_film's_valence_edge_eV": 3.2, "share_on_the_guest": 0.74}, "film's_strain_energy_eV": 1.9, "atoms_within_3.6_Å_of_the_guest_xyz": "O 0.20 1.94 -1.05; O 1.80 -1.12 0.98; O 0.55 1.52 1.86; Hf 2.26 -0.57 -1.00; Hf -1.16 2.22 0.43; O -0.98 -2.21 0.98; O -2.11 0.53 1.47; Hf -0.60 0.69 -2.57; O -0.85 -1.72 -2.08; O -2.19 1.35 -1.38; O 0.00 -1.01 2.87; O 1.29 -0.53 -2.75; Hf 1.73 0.08 2.76; O 2.65 1.63 -1.24; Hf 0.71 -2.80 2.02"}, "hops": [{"top_eV": 2.31, "neighbours_at_the_top_Å": "O 2.05, O 2.13, O 2.15, Hf 2.52, Hf 2.52, O 2.58, O 2.61", "next_site_eV": 0.76, "neighbours_there_Å": "O 2.09, O 2.15, O 2.25, O 2.33", "guest_moves_Å": 4.9, "film's_largest_move_Å": 0.3, "lesser_sites_passed": 3}, {"top_eV": 1.04, "neighbours_at_the_top_Å": "O 2.10, O 2.25, O 2.35, O 2.68, Hf 2.70", "next_site_eV": 0.73, "neighbours_there_Å": "O 2.19, O 2.21, O 2.35, Hf 2.55, O 2.59, O 2.63", "guest_moves_Å": 1.1, "film's_largest_move_Å": 0.3}, {"top_eV": 1.04, "neighbours_at_the_top_Å": "O 2.19, O 2.35, O 2.44, O 2.47, Hf 2.80", "next_site_eV": 0.32, "neighbours_there_Å": "O 2.08, O 2.12, O 2.30, O 2.55, Hf 2.75", "guest_moves_Å": 1.3, "film's_largest_move_Å": 0.3}, {"top_eV": 2.76, "neighbours_at_the_top_Å": "O 2.21, O 2.33, O 2.46, Hf 2.54, Hf 2.54, O 2.61, O 2.63, Hf 2.72", "next_site_eV": 1.21, "neighbours_there_Å": "O 2.17, O 2.25, O 2.30, O 2.63, Hf 2.65, Hf 2.66, Hf 3.05", "guest_moves_Å": 4.1, "film's_largest_move_Å": 0.7, "lesser_sites_passed": 3}, {"top_eV": 1.9, "neighbours_at_the_top_Å": "O 2.13, O 2.15, Hf 2.58, Hf 2.71", "next_site_eV": 0.92, "neighbours_there_Å": "O 2.10, O 2.13, O 2.47, O 2.53, Hf 2.54, O 2.60", "guest_moves_Å": 2.2, "film's_largest_move_Å": 0.4}, {"top_eV": 1.51, "neighbours_at_the_top_Å": "O 2.04, O 2.07, O 2.37, O 2.44, O 2.54, Hf 2.65, Hf 2.88", "next_site_eV": 1.36, "neighbours_there_Å": "O 2.08, O 2.10, O 2.35, O 2.44, Hf 2.63, Hf 2.67, Hf 2.73", "guest_moves_Å": 2.1, "film's_largest_move_Å": 1.2, "lesser_sites_passed": 2}], "film's_bonds_changed_at_the_end": "none", "lasting_change_in_the_film_eV": 0.0}}, "cell 4": {"search": "6 paths that a learned potential proposed, 254 pulls and 35 bands met 86 sites and 19 converged saddles, in 8,991 force calls, of which the last 3,881 gained little or nothing.", "barrier_eV": {"r²SCAN": 2.05, "r²SCAN+rVV10": 2.07, "PBEsol": 1.84, "HSE06": 2.02, "DD-PBE0": 2.04}, "r²SCAN": {"lowest_site": {"film's_bonds_changed": {"broken": {"Hf–O": 1}, "made": {"Hf–O": 1}}, "neighbours_Å": "O 2.12, O 2.12, O 2.41, O 2.51, Hf 2.63", "guest's_Bader_charge_e": 0.13, "cell's_moment_μB": 1.0, "guest's_Hirshfeld_moment_μB": 0.81, "highest_filled_level": {"over_the_film's_valence_edge_eV": 1.9, "share_on_the_guest": 0.58}, "lowest_empty_level": {"over_the_film's_valence_edge_eV": 3.64, "share_on_the_guest": 0.61}, "film's_strain_energy_eV": 0.59, "atoms_within_3.6_Å_of_the_guest_xyz": "O 1.56 0.64 -1.28; O -1.40 -0.98 1.25; O -0.99 -0.12 -2.19; O 1.86 0.18 1.67; Hf 0.61 -1.50 2.07; O -1.93 1.73 -0.81; Hf 2.76 -0.58 -0.09; O 0.64 2.95 -0.47; Hf -0.39 2.09 -2.20; O -0.72 -2.86 -1.33; Hf -2.10 0.43 2.56; O 1.73 -2.11 -1.94; Hf -1.90 -2.80 0.32; Hf -2.95 0.11 -1.76; O 2.31 -2.47 0.69; O -0.14 0.27 3.46; O 0.06 -3.31 1.08; Hf 0.35 -1.18 -3.35"}, "highest_top": {"distance_from_the_lowest_site_Å": 2.9, "film's_bonds_changed_since_then": {"broken": {"Hf–O": 1}, "made": {"Hf–O": 1}}, "neighbours_Å": "O 1.98, O 2.01, O 2.62, Hf 2.62, Hf 2.70", "guest's_Bader_charge_e": 0.06, "cell's_moment_μB": 1.0, "guest's_Hirshfeld_moment_μB": 0.77, "highest_filled_level": {"over_the_film's_valence_edge_eV": 1.46, "share_on_the_guest": 0.68}, "lowest_empty_level": {"over_the_film's_valence_edge_eV": 2.41, "share_on_the_guest": 0.67}, "film's_strain_energy_eV": 1.09, "atoms_within_3.6_Å_of_the_guest_xyz": "O 0.33 0.25 -1.93; O 0.53 0.59 1.85; O -1.84 -1.37 1.27; Hf 0.26 -1.46 2.16; Hf 1.85 1.87 0.64; Hf -1.12 1.83 -1.68; O 0.03 2.75 -0.13; O -2.11 -0.08 -2.01; Hf -0.65 -1.57 -2.37; O 1.03 -2.70 0.68; O -2.58 1.84 -0.01; O 2.94 1.16 -1.01; Hf -3.27 0.18 0.94; Hf 2.20 0.02 -2.69; O -2.26 0.90 2.51; O 1.33 -1.94 -2.69"}, "hops": [{"top_eV": 2.05, "neighbours_at_the_top_Å": "O 1.98, O 2.01, O 2.62, Hf 2.62, Hf 2.70", "next_site_eV": 0.85, "neighbours_there_Å": "O 2.05, O 2.09, O 2.31, O 2.36, Hf 2.62, Hf 2.63", "guest_moves_Å": 3.4, "film's_largest_move_Å": 0.7, "lesser_sites_passed": 3}, {"top_eV": 1.42, "neighbours_at_the_top_Å": "O 2.14, O 2.14, O 2.27, O 2.34, Hf 2.56, Hf 2.62", "next_site_eV": 1.15, "neighbours_there_Å": "O 2.14, O 2.26, O 2.30, O 2.41, O 2.47, Hf 2.56, Hf 2.65", "guest_moves_Å": 2.5, "film's_largest_move_Å": 0.3, "lesser_sites_passed": 1}, {"top_eV": 1.52, "neighbours_at_the_top_Å": "O 2.12, O 2.26, O 2.45, O 2.53, Hf 2.84", "next_site_eV": 0.82, "neighbours_there_Å": "O 2.17, O 2.19, O 2.37, O 2.57, Hf 2.78", "guest_moves_Å": 3.9, "film's_largest_move_Å": 0.2, "lesser_sites_passed": 3}, {"top_eV": 1.62, "neighbours_at_the_top_Å": "O 2.00, O 2.01, O 2.49, Hf 2.60", "next_site_eV": 0.22, "neighbours_there_Å": "O 2.20, O 2.30, O 2.31, O 2.65, Hf 2.69, Hf 2.71", "guest_moves_Å": 4.0, "film's_largest_move_Å": 0.4, "lesser_sites_passed": 4}, {"top_eV": 1.11, "neighbours_at_the_top_Å": "O 2.06, O 2.15, O 2.22, Hf 2.58, Hf 2.63", "next_site_eV": 0.69, "neighbours_there_Å": "O 2.03, O 2.12, O 2.22, Hf 2.58, O 2.67", "guest_moves_Å": 1.8, "film's_largest_move_Å": 0.4}, {"top_eV": 1.38, "neighbours_at_the_top_Å": "O 2.04, O 2.22, O 2.32, O 2.61, O 2.63, Hf 2.75", "next_site_eV": 0.78, "neighbours_there_Å": "O 2.06, O 2.10, O 2.40, Hf 3.16", "guest_moves_Å": 1.7, "film's_largest_move_Å": 0.3}], "film's_bonds_changed_at_the_end": {"broken": {"Hf–O": 1}, "made": {"Hf–O": 1}}, "lasting_change_in_the_film_eV": 0.0}}}, "run_times": ["further relaxations at one charge, in r²SCAN at the searches' cutoff, in our DFT code, 4 runs (109 atoms): 124 to 154 s each on one H200.", "a stretch of the search for hops, in r²SCAN at the searches' cutoff, in our DFT code, 7 runs (109 atoms): 914 to 1,855 s each on one H200.", "searches for saddles and their ends with a learned potential, and not DFT, 6 runs (109 atoms): 152 to 432 s each on one shared H100.", "saddles from proposed paths, in r²SCAN at the searches' cutoff, in our DFT code, 3 runs (109 atoms): 99 to 206 s each on one H200.", "bands that could complete a lower chain, in r²SCAN at the searches' cutoff, in our DFT code, 4 runs (109 atoms): 38 to 105 s each on one H100.", "single points in r²SCAN, with the search for lower states, in our DFT code, 13 runs (108 to 109 atoms): 218 to 1,466 s each on 8 vCPUs (AMD EPYC, Intel Xeon).", "single points in r²SCAN, then r²SCAN+rVV10, then PBEsol, with the search for lower states, in our DFT code, 9 runs (109 atoms): 325 to 627 s each on 8 vCPUs (AMD EPYC, Intel Xeon).", "single points in HSE06, then DD-PBE0, with the search for lower states, in our DFT code, 9 runs (109 atoms): 31 to 47 s each on one H200.", "relaxations of the film with the guest taken out, in r²SCAN at the searches' cutoff, in our DFT code, 4 runs (108 atoms): 252 to 347 s each on 4 vCPUs (AMD EPYC, Intel Xeon)."]}